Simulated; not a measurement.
{"film": "amorphous LaAlO₃", "guest": "Cr", "method": "Plane-wave PAW DFT in our DFT code, at Γ, in fixed periodic cells with one added atom of the guest. Many starts were proposed by a learned potential, and r²SCAN found every structure here, with a cutoff of 330 eV, coarse grids and a held total spin. Energies are single points at those structures, with a free spin and the program's search for lower electronic states, in r²SCAN, r²SCAN+rVV10 and PBEsol at 570 eV, and in HSE06 and DD-PBE0 at 510 eV. (The cutoffs are smooth, and the program's warnings quote their upper ends, 10% higher.) Another method may prefer another site, spin or path than r²SCAN's. DD-PBE0 is PBE0 with 1/ε∞ of exact exchange, here 0.29. A full shell with a wide gap was tested for a magnetic state only in r²SCAN. There is no spin–orbit coupling, and no thermal or zero-point term. A cell's highest filled and lowest empty Kohn–Sham levels are given where they lie at the guest, shifted for its images, which can put them outside the gap.", "cells": "The film is modelled by 6 periodic cells, with no surface, which were chosen from 8 for a low energy and a wide gap. First the learned potential PET-MAD-S 1.6 quenched them from the melt at a median rate of about 60 K/ps, with springs to keep hot anions from pairing. r²SCAN, in an earlier build of our DFT code, then aged each by keeping whichever of over 100 local disturbances lowered it, and r²SCAN+rVV10 relaxed it to zero stress. This record uses 2 of them.", "check_against_measurements": "We found no measured energy of solution or charge level to check these against. Ten ions' bonds in silica, two silicate glasses and As₂Se₃ were a mean of 3.7% from those in X-ray absorption, and mostly too long, which missed our mark of 3%. The measured ions have compensating charges nearby, which these lack, and six are in a glass of another composition.", "known_errors": "Cells scatter by a median 0.14 eV, and in 10 trials another seed's first search moved the stablest energy by a mean of 0.15 eV (each about 6% of a typical one), and at worst by 0.65 eV. In cells four times as large, 9 energies at charge +1 moved by a mean of 0.02 eV (about 1%), 16 at +2 by 0.10 eV (2%), and 10 at higher charges by 0.25 eV (5%), and at worst by 0.53 eV. About a tenth of charged sites have a potential that is centred away from the guest, and can be further off. VASP's r²SCAN, at the same structures, differed from 21 energies of solution by a mean of 0.04 eV (1.5%). A search twice as hard found a site over 0.1 eV lower for 16 of 81 charges, and ended that much higher for 3. Real films have rarer and deeper sites, and other defects, than a few small cells do, and their density may differ.", "film_alone": {"atoms_in_a_cell": {"Al": 21, "La": 21, "O": 63}, "density_g_per_cm3": 4.99, "r²SCAN_permittivity_at_Γ_as_a_median_of_three_cells": {"static": 16.14, "optical": 3.48}, "gap_at_Γ_eV": {"r²SCAN": 4.15, "r²SCAN+rVV10": 4.06, "PBEsol": 3.61, "HSE06": 5.2, "DD-PBE0": 6.3}}, "definitions": "An energy of solution is that of moving one atom from its own crystal (antiferromagnetic bcc Cr, relaxed in each semilocal method on a dense mesh), or from the vacuum, to the lowest site found in a cell. Any electrons go to or from the middle of that method's gap. A real contact sets another Fermi level, and each eV higher adds the charge × 1 eV, so a negative energy needn't mean that the metal dissolves. A charge is the whole cell's, and needn't be the guest's oxidation state. Its images are corrected by Kumagai and Oba's scheme. Charges from 0 to +4 were tried. A learned potential relaxed over 100 starts in a cell, in its voids and its bonds, and at each charge r²SCAN relaxed the lowest few and some others. In cell 1 r²SCAN also started from low sites found there for Au, Ta and Sn. In cell 2 r²SCAN also started from low sites found there for Ir and Mg. The guest replaces no atom, so a slow reaction with the film could end lower. A charge has values only if r²SCAN leaves no loose electron, hole or spin in the film in at least half of the cells, though the film's own bonds may take up or give a pair of electrons. A level under 0 or over the gap lies in a band. Two of the film's atoms count as bonded up to 0.33 Å over their covalent radii's sum, unless both are Si, Ge, B or P and they share two or more N, O or C neighbours. A bond is listed as broken or made only if their distance also changes by over 0.5 Å, and a metal's contacts with metals, Si or Ge aren't listed.", "stablest_charge_at_mid-gap": {"r²SCAN": "+2", "r²SCAN+rVV10": "+2", "PBEsol": "+2", "HSE06": "+2", "DD-PBE0": "+2"}, "its_mean_energy_of_solution_eV": {"from_its_crystal": {"r²SCAN": -0.83, "r²SCAN+rVV10": -1.03, "PBEsol": 0.09}, "from_the_free_atom": {"r²SCAN": -4.32, "r²SCAN+rVV10": -4.78, "PBEsol": -4.66, "HSE06": -4.2, "DD-PBE0": -4.39}}, "references'_moments_μB": {"the_free_atom": 6.0, "an_atom_of_its_crystal": {"r²SCAN": 2.4, "r²SCAN+rVV10": 2.4, "PBEsol": 0.0}}, "mean_charge_levels_over_the_valence_edge_eV": {"r²SCAN": {"+4/+3": 0.89, "+3/+2": 1.81, "+2/+1": 3.59, "+1/0": 3.81}, "r²SCAN+rVV10": {"+4/+3": 0.87, "+3/+2": 1.79, "+2/+1": 3.58, "+1/0": 3.8}, "PBEsol": {"+4/+3": 1.17, "+3/+2": 1.67, "+2/+1": 3.16, "+1/0": 3.43}, "HSE06": {"+4/+3": 1.27, "+3/+2": 2.36, "+2/0": 4.4}, "DD-PBE0": {"+4/+3": 1.75, "+3/+2": 2.93, "+2/0": 5.05}}, "methods_agree_on": {"the_stablest_charge": true, "the_sign_from_its_crystal": false, "the_sign_from_the_free_atom": true}, "by_charge": {"0": {"mean_from_its_crystal_eV": {"r²SCAN": 2.42, "r²SCAN+rVV10": 2.28, "PBEsol": 3.07}, "mean_from_the_free_atom_eV": {"r²SCAN": -1.07, "r²SCAN+rVV10": -1.47, "PBEsol": -1.68, "HSE06": -0.6, "DD-PBE0": -0.6}, "r²SCAN_lowest_sites": {"cell 1": {"from_its_crystal_eV": 2.62, "film's_bonds_changed": {"broken": {"La–O": 1}}, "neighbours_Å": "O 2.02, O 2.07, O 2.12, La 2.96", "guest's_Bader_charge_e": 0.94, "cell's_moment_μB": 6.0, "guest's_Hirshfeld_moment_μB": 4.07, "atoms_within_3.6_Å_of_the_guest_xyz": "O 1.42 1.18 0.83; O -0.93 -1.32 -1.29; O -1.72 1.10 0.56; O -0.15 -2.36 1.37; La 1.23 -2.60 -0.69; Al 0.00 -1.32 2.76; Al -1.50 -0.41 -2.68; O 2.12 -0.96 -2.07; O 1.53 1.71 -2.13; Al -2.03 1.04 2.31; La 0.09 3.18 0.74; Al -2.59 1.85 -0.75; O -1.57 -0.55 2.86; La 3.26 0.60 -0.60; O 1.56 -0.49 2.97; Al 2.33 0.94 2.33; Al 1.59 0.27 -3.14; O -2.63 0.86 -2.20; La -2.64 -2.37 0.39"}, "cell 2": {"from_its_crystal_eV": 2.21, "film's_bonds_changed": {"broken": {"La–O": 7}, "made": {"La–O": 4}}, "neighbours_Å": "O 1.97, O 2.00, O 2.17, O 2.41, La 2.99, La 3.70", "guest's_Bader_charge_e": 0.71, "cell's_moment_μB": 4.0, "guest's_Hirshfeld_moment_μB": 3.58, "highest_filled_level": {"over_the_film's_valence_edge_eV": 2.39, "share_on_the_guest": 0.26}, "lowest_empty_level": {"over_the_film's_valence_edge_eV": 4.32, "share_on_the_guest": 0.21}, "atoms_within_3.6_Å_of_the_guest_xyz": "O -0.81 0.84 1.59; O 0.74 -0.71 -1.72; O 1.70 1.30 0.36; O -1.50 1.51 -1.13; Al -2.08 1.56 0.49; Al -1.87 -0.73 1.83; La 2.57 -1.52 -0.08; Al 0.40 -2.36 -2.30; La -1.09 0.15 -3.21; O 0.83 -3.21 -0.84; O 2.40 -0.35 2.42; Al 2.52 1.33 1.90; O -3.27 0.46 1.26; La 2.27 2.05 -1.80"}}}, "+1": {"mean_from_its_crystal_eV": {"r²SCAN": 0.69, "r²SCAN+rVV10": 0.51, "PBEsol": 1.45}, "mean_from_the_free_atom_eV": {"r²SCAN": -2.8, "r²SCAN+rVV10": -3.23, "PBEsol": -3.3, "HSE06": -2.34, "DD-PBE0": -2.41}, "r²SCAN_lowest_sites": {"cell 1": {"from_its_crystal_eV": 0.78, "charge_correction_in_that_eV": 0.04, "film's_bonds_changed": {"broken": {"Al–O": 1, "La–O": 9}, "made": {"La–O": 12}}, "neighbours_Å": "O 2.01, O 2.02, O 2.09, O 2.17, O 2.50", "guest's_Bader_charge_e": 1.1, "cell's_moment_μB": 3.0, "guest's_Hirshfeld_moment_μB": 3.23, "atoms_within_3.6_Å_of_the_guest_xyz": "O 0.43 -0.76 1.81; O -0.10 -1.70 -1.09; O -0.43 1.76 1.04; O -0.39 0.99 -1.89; O -2.48 -0.27 -0.10; Al 2.07 -1.31 2.05; La 1.75 2.30 1.50; La -1.86 2.62 -0.52; Al 1.00 1.85 -2.54; La -2.07 -0.68 -2.49; La -1.67 -1.51 2.51; Al -0.99 -3.17 -0.72; O 1.58 2.85 -1.19"}, "cell 2": {"from_its_crystal_eV": 0.59, "charge_correction_in_that_eV": 0.11, "film's_bonds_changed": {"broken": {"La–O": 3}, "made": {"La–O": 4}}, "neighbours_Å": "O 1.88, O 1.97, O 2.03, O 2.08", "guest's_Bader_charge_e": 1.03, "cell's_moment_μB": 3.0, "guest's_Hirshfeld_moment_μB": 2.83, "highest_filled_level": {"over_the_film's_valence_edge_eV": 2.82, "share_on_the_guest": 0.46}, "atoms_within_3.6_Å_of_the_guest_xyz": "O -0.14 -0.47 -1.82; O 1.95 0.25 -0.16; O -2.02 0.00 0.14; O -0.17 1.06 1.79; Al -1.76 0.35 1.84; La 0.69 2.82 0.33; Al 2.61 -1.20 0.60; O 1.49 -2.02 1.72; La -2.03 1.27 -1.99; La 2.15 0.69 -2.51; Al -0.15 -1.54 -3.15"}}}, "+2": {"mean_from_its_crystal_eV": {"r²SCAN": -0.83, "r²SCAN+rVV10": -1.03, "PBEsol": 0.09}, "mean_from_the_free_atom_eV": {"r²SCAN": -4.32, "r²SCAN+rVV10": -4.78, "PBEsol": -4.66, "HSE06": -4.2, "DD-PBE0": -4.39}, "r²SCAN_lowest_sites": {"cell 1": {"from_its_crystal_eV": -0.93, "charge_correction_in_that_eV": 0.26, "film's_bonds_changed": {"broken": {"Al–O": 1, "La–O": 9}, "made": {"La–O": 12}}, "neighbours_Å": "O 2.00, O 2.01, O 2.06, O 2.14, O 2.28", "guest's_Bader_charge_e": 1.42, "cell's_moment_μB": 4.0, "guest's_Hirshfeld_moment_μB": 3.47, "highest_filled_level": {"over_the_film's_valence_edge_eV": 1.59, "share_on_the_guest": 0.73}, "atoms_within_3.6_Å_of_the_guest_xyz": "O 0.55 -0.78 1.75; O 0.02 -1.69 -1.10; O -0.30 1.76 1.04; O -0.28 0.97 -1.89; O -2.27 -0.19 -0.08; La -1.73 2.62 -0.53; La -1.96 -0.69 -2.52; Al 2.18 -1.35 2.04; Al 1.10 1.84 -2.56; La -1.54 -1.55 2.55; Al -0.85 -3.17 -0.73; La 1.85 2.37 1.61; O 1.68 2.81 -1.18"}, "cell 2": {"from_its_crystal_eV": -0.73, "charge_correction_in_that_eV": 0.42, "film's_bonds_changed": {"broken": {"Al–O": 2, "La–O": 9}, "made": {"Al–O": 3, "La–O": 12}}, "neighbours_Å": "O 1.94, O 1.96, O 1.98, O 2.06", "guest's_Bader_charge_e": 1.37, "cell's_moment_μB": 4.0, "guest's_Hirshfeld_moment_μB": 3.49, "highest_filled_level": {"over_the_film's_valence_edge_eV": 1.16, "share_on_the_guest": 0.75}, "atoms_within_3.6_Å_of_the_guest_xyz": "O -0.81 1.43 1.03; O -0.93 -1.37 1.03; O 0.97 1.16 -1.28; O 0.80 -1.53 -1.12; Al 1.77 -0.31 -1.90; Al 0.22 -2.34 1.92; La -1.38 -2.67 -1.16; O -3.16 -0.30 -0.72; La -2.16 0.04 2.61; La -2.29 2.69 -0.20"}}}, "+3": {"mean_from_its_crystal_eV": {"r²SCAN": -0.56, "r²SCAN+rVV10": -0.79, "PBEsol": 0.23}, "mean_from_the_free_atom_eV": {"r²SCAN": -4.05, "r²SCAN+rVV10": -4.53, "PBEsol": -4.52, "HSE06": -3.95, "DD-PBE0": -4.17}, "r²SCAN_lowest_sites": {"cell 1": {"from_its_crystal_eV": -0.71, "charge_correction_in_that_eV": 0.72, "film's_bonds_changed": {"broken": {"Al–O": 1, "La–O": 11}, "made": {"La–O": 13}}, "neighbours_Å": "O 1.92, O 1.93, O 1.96, O 2.01, O 2.07", "guest's_Bader_charge_e": 1.83, "cell's_moment_μB": 3.0, "guest's_Hirshfeld_moment_μB": 2.66, "highest_filled_level": {"over_the_film's_valence_edge_eV": 0.06, "share_on_the_guest": 0.62}, "lowest_empty_level": {"over_the_film's_valence_edge_eV": 2.09, "share_on_the_guest": 0.68}, "atoms_within_3.6_Å_of_the_guest_xyz": "O -1.92 -0.11 -0.05; O 0.74 -0.76 1.61; O 0.22 -1.62 -1.08; O -0.08 1.75 0.98; O -0.05 0.96 -1.83; La -1.51 2.72 -0.57; La -1.74 -0.67 -2.61; Al -0.63 -3.14 -0.74; La -1.32 -1.60 2.62; Al 2.37 -1.32 1.99; Al 1.32 1.84 -2.54; Al -3.41 0.16 0.87; La 2.08 2.43 1.60; O 1.91 2.81 -1.17"}, "cell 2": {"from_its_crystal_eV": -0.42, "charge_correction_in_that_eV": 0.9, "film's_bonds_changed": {"broken": {"La–O": 7}, "made": {"La–O": 4}}, "neighbours_Å": "O 1.88, O 1.88, O 1.97, O 2.02, O 2.04", "guest's_Bader_charge_e": 1.77, "cell's_moment_μB": 3.0, "guest's_Hirshfeld_moment_μB": 2.63, "highest_filled_level": {"over_the_film's_valence_edge_eV": 1.03, "share_on_the_guest": 0.65}, "lowest_empty_level": {"over_the_film's_valence_edge_eV": 2.78, "share_on_the_guest": 0.58}, "atoms_within_3.6_Å_of_the_guest_xyz": "O -0.15 0.14 -1.87; O -0.59 -1.79 0.11; O 1.90 0.49 -0.23; O 0.05 1.27 1.58; O -1.97 0.52 0.15; Al -1.62 0.86 1.84; O 1.71 -1.58 1.79; Al 2.77 -0.78 0.62; Al -0.08 -1.04 -3.16; La -2.10 1.64 -2.01; La 0.82 3.22 0.42; La -2.95 -1.73 0.36; O -2.17 -0.60 2.67; La 0.92 -3.42 0.46; La 2.26 1.12 -2.55"}}}, "+4": {"mean_from_its_crystal_eV": {"r²SCAN": 0.62, "r²SCAN+rVV10": 0.37, "PBEsol": 0.86}, "mean_from_the_free_atom_eV": {"r²SCAN": -2.87, "r²SCAN+rVV10": -3.38, "PBEsol": -3.88, "HSE06": -2.62, "DD-PBE0": -2.77}, "r²SCAN_lowest_sites": {"cell 1": {"from_its_crystal_eV": 1.03, "charge_correction_in_that_eV": 1.36, "film's_bonds_changed": {"broken": {"Al–O": 1, "La–O": 7}, "made": {"La–O": 8}}, "neighbours_Å": "O 1.80, O 1.81, O 1.83, O 1.90, O 2.06", "guest's_Bader_charge_e": 2.0, "cell's_moment_μB": 2.0, "guest's_Hirshfeld_moment_μB": 1.83, "highest_filled_level": {"over_the_film's_valence_edge_eV": -0.41, "share_on_the_guest": 0.55}, "lowest_empty_level": {"over_the_film's_valence_edge_eV": 1.04, "share_on_the_guest": 0.63}, "atoms_within_3.6_Å_of_the_guest_xyz": "O 0.33 1.52 -0.92; O -0.93 -1.06 -1.15; O 0.48 0.36 1.73; O 1.68 -0.88 -0.10; O -1.88 0.73 0.40; Al -2.38 0.03 -1.13; Al 1.98 -1.14 1.70; La -0.72 2.71 1.43; Al -0.53 1.98 -2.47; La 2.53 0.69 -1.92; O -2.13 1.18 -2.43; O 0.85 -2.25 2.46; O -2.19 -1.50 2.26"}, "cell 2": {"from_its_crystal_eV": 0.22, "charge_correction_in_that_eV": 1.52, "film's_bonds_changed": {"broken": {"La–O": 10}, "made": {"La–O": 6}}, "neighbours_Å": "O 1.72, O 1.79, O 1.87, O 1.90, O 2.09", "guest's_Bader_charge_e": 1.99, "cell's_moment_μB": 2.0, "guest's_Hirshfeld_moment_μB": 1.81, "highest_filled_level": {"over_the_film's_valence_edge_eV": 0.14, "share_on_the_guest": 0.59}, "lowest_empty_level": {"over_the_film's_valence_edge_eV": 1.89, "share_on_the_guest": 0.62}, "atoms_within_3.6_Å_of_the_guest_xyz": "O -0.50 -1.61 0.32; O -0.20 0.35 -1.75; O 0.11 1.21 1.42; O 1.87 0.26 -0.27; O -2.00 0.57 0.21; Al -1.58 0.95 1.87; Al 2.81 -0.81 0.74; O 1.81 -1.60 1.94; Al -0.09 -0.85 -3.07; O 0.27 -2.42 -2.36; La -2.20 1.84 -1.85; La -3.04 -1.60 0.51; O -2.14 -0.46 2.78; La 2.27 1.27 -2.44; La 0.71 3.49 0.55"}}}}, "doubts": ["Some of these results are doubtful; see the notes after them."], "notes_on_the_results": {"doubts": ["At charge 0 in cell 1, in r²SCAN, r²SCAN+rVV10, PBEsol, HSE06 and DD-PBE0, an electron lies in the film, away from the guest.", "At charge 0 in cell 1, the state in PBEsol has a moment of about 4 μB, but the structure was found with 6."]}, "run_times": ["the guest's starting places, by geometry alone, 2 runs: 5 to 14 s each on 4 vCPUs (AMD EPYC 9755).", "relaxations with a learned potential, and not DFT, 20 runs (106 atoms): 4 to 17 s each on one shared H100.", "relaxations at each charge, in r²SCAN at the searches' cutoff, in our DFT code, 2 runs (106 atoms): 311 to 312 s each on one H100.", "relaxations at each charge, in r²SCAN at the searches' cutoff, in our DFT code, 11 runs (106 atoms): 586 to 4,382 s each on 4 vCPUs (AMD EPYC 9755).", "single points in r²SCAN, then r²SCAN+rVV10, then PBEsol, with the search for lower states, in our DFT code, 12 runs (105 to 106 atoms): 85 to 363 s each on 8 vCPUs (AMD EPYC, AMD EPYC 9755, Intel Xeon).", "single points in HSE06, then DD-PBE0, with the search for lower states, in our DFT code, 2 runs (105 atoms): 16 to 19 s each on one H200.", "relaxations of the film with the guest taken out, in r²SCAN at the searches' cutoff, in our DFT code, 2 runs (105 atoms): 979 to 1,119 s each on 4 vCPUs (AMD EPYC 9755).", "single points in r²SCAN, with the search for lower states, in our DFT code, 2 runs (105 atoms): 68 to 288 s each on 8 vCPUs (AMD EPYC 9755).", "single points in HSE06, then DD-PBE0, with the search for lower states, in our DFT code, 10 runs (106 atoms): 31 to 63 s each on one H100.", "the free atom in r²SCAN, in our DFT code (1 atoms): 26 s on 8 vCPUs (AMD EPYC).", "the free atom in r²SCAN+rVV10, in our DFT code (1 atoms): 35 s on 8 vCPUs (AMD EPYC).", "the free atom in PBEsol, in our DFT code (1 atoms): 19 s on 8 vCPUs (AMD EPYC).", "the free atom in HSE06, in our DFT code (1 atoms): 29 s on 8 vCPUs (AMD EPYC).", "the free atom in DD-PBE0, in our DFT code (1 atoms): 64 s on 8 vCPUs (AMD EPYC 9755).", "the guest's own crystal, relaxed in r²SCAN, in our DFT code (2 atoms): 11 s on 8 vCPUs (AMD EPYC).", "the guest's own crystal, relaxed in r²SCAN+rVV10, in our DFT code (2 atoms): 11 s on 8 vCPUs (AMD EPYC).", "the guest's own crystal, relaxed in PBEsol, in our DFT code (2 atoms): 16 s on 8 vCPUs (AMD EPYC)."]}